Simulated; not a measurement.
{"material": "amorphous Ti₀.₈Ca₀.₂O₁.₈ on Si", "family": "amorphous insulators on silicon, germanium and other cubic channels", "design": {"channel": "Si", "host": "Ti", "guest": "Ca", "share": 0.2, "nitrogen": 0}, "what": "one cell of amorphous Ti₀.₈Ca₀.₂O₁.₈", "formula": "Ca8Ti32O72", "method": "Quenched from the melt with the learned potential PET-MAD, which also gave the vibrations, and relaxed with its cell in r²SCAN (our DFT code). The gap with vibrations is from one snapshot, so its difference from the gap at rest is noisy. A gap is at Γ. It passes over one filled level for every 20 anions, and up to as many empty ones that are spread over fewer than ten atoms. The number of empty levels that are passed over is 0 in r²SCAN, 0 in HSE06, and in dielectric-dependent PBE0 0 at rest and 2 in the snapshot. So those four gaps may not all end on the same level. With no empty level passed over in each, and the same filled ones, the gaps would be 3.32, 4.50, 5.03 and 4.65 eV. Our DFT code is version 0.2.0, and VASP is version 6.6.1, in our patched build r10. PET-MAD gives forces in two ways, as the gradient of its energy and by a quicker direct prediction, which needn't agree with it. This cell was quenched with the gradient, and the glasses in the method's own check against measurements with the direct forces. The optical permittivity is from r²SCAN in VASP.", "check_against_measurements": {"summary": "This method failed its check, against internal photoemission from one group on 12 channels and photoemission from seven groups on silicon. Between channels, a change in the insulator's conduction edge over the channel's valence edge was 0.68 eV off (root mean square), where 0.5 was allowed and predicting no change gives 0.70. A change of insulator was 0.69 eV off for electrons, against 0.64, and 0.87 for holes, against 0.92. Without silica, both were about twice as far off as predicting no change. Against internal photoemission, the conduction edges of insulators other than silica lay 0.5 eV too low on silicon, on average, and 0.5 eV too high on germanium. Barriers for holes were 0.7 eV too high on average, and Al₂O₃'s and HfO₂'s on silicon 0.9 to 2.3 eV too high. Nine of the alloy channels weren't compared, SiGe among them. The channel's gap, which the barrier for electrons subtracts, is unchecked, as are the density, the permittivity and the bonds.", "properties": {}}, "caveats": ["By our own rule, a cell is partly crystallised if its cations' strongest Bragg peak is over half a perfect crystal's. Glassy ones have 0.15 to 0.4 of it, and some lie between.", "The hybrid's gaps of these glasses can miss those of real films by about 2 eV either way. Silica's is 9.9 eV against a measured 8.9 (Afanas'ev and Stesmans, 2000)."], "quench_ps": 13.8, "partly_crystallised": false, "density_g_cm3": 3.382, "optical_permittivity_zz": 4.461, "gap_ev": {"r2scan": 3.317, "hse06": 4.504, "dielectric_dependent_pbe0": 5.026, "dielectric_dependent_pbe0_with_vibrations": 4.686}, "cations": {"Ca": {"anions_around": 6.375, "median_bond_angstrom": 2.383}, "Ti": {"anions_around": 5.25, "median_bond_angstrom": 1.916}}, "largest_force_left_ev_angstrom": 0.013, "structure_from_learned_potential": {"lattice_angstrom": [[11.44, 0.0, 0.0], [0.0, 11.44, 0.0], [0.0, 0.0, 11.44]], "sites_fractional": [["Ca", 0.0038, 0.7499, 0.4524], ["O", 0.3622, 0.5413, 0.1342], ["Ti", 0.1081, 0.3118, 0.0974], ["O", 0.0304, 0.9451, 0.9112], ["Ti", 0.9338, 0.0874, 0.5182], ["Ti", 0.0462, 0.9992, 0.2772], ["Ca", 0.4107, 0.5566, 0.7646], ["O", 0.1626, 0.996, 0.1506], ["O", 0.9857, 0.3184, 0.2071], ["O", 0.7006, 0.811, 0.6731], ["O", 0.8878, 0.4476, 0.6943], ["Ti", 0.6592, 0.3316, 0.1771], ["Ti", 0.4437, 0.0502, 0.6489], ["O", 0.8937, 0.2446, 0.4855], ["O", 0.417, 0.9859, 0.8012], ["O", 0.805, 0.0141, 0.914], ["O", 0.5103, 0.9104, 0.5718], ["Ti", 0.3698, 0.1642, 0.8838], ["O", 0.0267, 0.8332, 0.2697], ["Ca", 0.8477, 0.1807, 0.0255], ["O", 0.4961, 0.1531, 0.5277], ["O", 0.5291, 0.4208, 0.6847], ["Ca", 0.3742, 0.2921, 0.3042], ["Ti", 0.8505, 0.4003, 0.548], ["O", 0.5696, 0.6384, 0.5615], ["O", 0.7782, 0.2269, 0.8198], ["O", 0.3347, 0.3069, 0.9345], ["O", 0.6882, 0.1708, 0.1427], ["O", 0.4943, 0.1273, 0.9736], ["O", 0.4864, 0.7155, 0.1258], ["Ti", 0.0195, 0.7092, 0.1704], ["Ti", 0.3866, 0.8394, 0.851], ["O", 0.0998, 0.8226, 0.6128], ["O", 0.8257, 0.6715, 0.3907], ["O", 0.5094, 0.4738, 0.9243], ["Ti", 0.4632, 0.758, 0.5293], ["Ti", 0.8814, 0.8662, 0.9371], ["O", 0.3324, 0.5473, 0.3668], ["Ti", 0.7592, 0.0839, 0.777], ["O", 0.1301, 0.6818, 0.0475], ["O", 0.1008, 0.433, 0.9947], ["O", 0.7105, 0.0667, 0.4535], ["Ti", 0.9008, 0.5967, 0.768], ["Ca", 0.3397, 0.9265, 0.2452], ["O", 0.696, 0.818, 0.9513], ["O", 0.7543, 0.452, 0.2291], ["Ca", 0.6749, 0.3946, 0.8307], ["Ti", 0.1986, 0.0944, 0.4897], ["Ti", 0.7465, 0.6866, 0.5372], ["Ti", 0.6771, 0.7369, 0.8116], ["O", 0.8677, 0.7583, 0.8233], ["Ti", 0.0137, 0.3111, 0.3632], ["O", 0.6982, 0.6123, 0.0694], ["O", 0.5927, 0.9387, 0.1381], ["Ti", 0.1765, 0.7025, 0.659], ["Ti", 0.3093, 0.6901, 0.0728], ["Ti", 0.6309, 0.2069, 0.4663], ["O", 0.8822, 0.6758, 0.6127], ["Ti", 0.1165, 0.0409, 0.0066], ["O", 0.0706, 0.0876, 0.5995], ["O", 0.3463, 0.8359, 0.0023], ["O", 0.9205, 0.8026, 0.0699], ["O", 0.9124, 0.5492, 0.9268], ["O", 0.1591, 0.3737, 0.3692], ["O", 0.4362, 0.7723, 0.3759], ["O", 0.1364, 0.6101, 0.5304], ["O", 0.2094, 0.9856, 0.3792], ["O", 0.6925, 0.3196, 0.5644], ["O", 0.958, 0.4464, 0.4417], ["O", 0.5093, 0.7353, 0.8189], ["O", 0.9357, 0.965, 0.4192], ["O", 0.8372, 0.0261, 0.6418], ["O", 0.2452, 0.295, 0.1539], ["O", 0.5817, 0.5897, 0.3119], ["Ti", 0.6809, 0.9464, 0.5729], ["O", 0.5073, 0.3499, 0.1341], ["O", 0.2845, 0.7372, 0.2145], ["Ti", 0.7392, 0.6148, 0.2708], ["Ti", 0.1745, 0.5327, 0.3957], ["O", 0.0936, 0.6177, 0.2948], ["O", 0.3416, 0.7011, 0.608], ["O", 0.285, 0.2285, 0.4904], ["O", 0.6196, 0.2758, 0.3275], ["O", 0.2502, 0.7945, 0.7879], ["O", 0.4008, 0.2008, 0.7267], ["O", 0.2827, 0.5746, 0.9222], ["O", 0.0484, 0.1849, 0.0117], ["O", 0.0623, 0.149, 0.3812], ["O", 0.6201, 0.0506, 0.7037], ["O", 0.7056, 0.8365, 0.462], ["Ti", 0.4085, 0.4248, 0.0243], ["Ti", 0.4307, 0.6356, 0.2767], ["O", 0.7389, 0.5174, 0.5111], ["O", 0.7526, 0.3672, 0.0271], ["O", 0.9294, 0.0447, 0.189], ["O", 0.2951, 0.0179, 0.6038], ["Ti", 0.8175, 0.5161, 0.0598], ["O", 0.2333, 0.0747, 0.9048], ["Ti", 0.6259, 0.7798, 0.0957], ["Ti", 0.5469, 0.0902, 0.12], ["Ti", 0.1243, 0.5708, 0.9274], ["Ca", 0.7707, 0.9501, 0.2908], ["O", 0.4724, 0.3832, 0.4707], ["O", 0.2964, 0.4256, 0.6536], ["O", 0.7197, 0.7718, 0.2213], ["O", 0.7221, 0.5886, 0.7837], ["Ca", 0.1483, 0.9663, 0.7405], ["O", 0.4366, 0.1056, 0.2259], ["O", 0.9015, 0.6, 0.1762], ["Ti", 0.3795, 0.3164, 0.6001], ["Ti", 0.5845, 0.4626, 0.5464], ["O", 0.0758, 0.6159, 0.7736]]}, "structure_after_r2scan": {"lattice_angstrom": [[11.264, -0.299, -0.055], [-0.299, 11.487, 0.158], [-0.055, 0.158, 11.411]], "sites_fractional": [["Ca", 0.0091, 0.7528, 0.4534], ["O", 0.3597, 0.5364, 0.1366], ["Ti", 0.1253, 0.3245, 0.1359], ["O", 0.0297, 0.96, 0.9102], ["Ti", 0.9211, 0.0805, 0.5163], ["Ti", 0.0421, 0.9985, 0.2768], ["Ca", 0.4083, 0.5535, 0.7704], ["O", 0.1616, 0.9931, 0.1495], ["O", 0.9354, 0.2973, 0.2022], ["O", 0.7091, 0.8118, 0.6826], ["O", 0.8949, 0.4521, 0.6825], ["Ti", 0.6688, 0.3317, 0.1734], ["Ti", 0.4434, 0.0586, 0.6386], ["O", 0.8635, 0.2422, 0.4828], ["O", 0.4182, 0.9927, 0.7944], ["O", 0.8145, 0.0319, 0.9211], ["O", 0.4991, 0.9101, 0.588], ["Ti", 0.3845, 0.1554, 0.8805], ["O", 0.024, 0.8362, 0.2717], ["Ca", 0.8623, 0.1925, 0.0374], ["O", 0.5108, 0.1519, 0.509], ["O", 0.5183, 0.4215, 0.6816], ["Ca", 0.406, 0.2587, 0.3138], ["Ti", 0.8469, 0.4057, 0.5448], ["O", 0.5746, 0.6323, 0.5699], ["O", 0.7777, 0.2402, 0.819], ["O", 0.3516, 0.2926, 0.9344], ["O", 0.6916, 0.1744, 0.1415], ["O", 0.5103, 0.1138, 0.9725], ["O", 0.492, 0.7063, 0.1142], ["Ti", 0.0232, 0.7194, 0.162], ["Ti", 0.3999, 0.8403, 0.8402], ["O", 0.1199, 0.822, 0.6028], ["O", 0.8138, 0.7102, 0.4035], ["O", 0.5025, 0.4709, 0.9343], ["Ti", 0.4772, 0.7594, 0.5238], ["Ti", 0.8801, 0.877, 0.9371], ["O", 0.3021, 0.5414, 0.3705], ["Ti", 0.7617, 0.096, 0.785], ["O", 0.1297, 0.693, 0.0373], ["O", 0.1095, 0.4416, 0.0313], ["O", 0.7256, 0.0516, 0.4611], ["Ti", 0.9065, 0.6044, 0.7582], ["Ca", 0.3287, 0.9193, 0.2549], ["O", 0.6973, 0.8421, 0.9403], ["O", 0.7394, 0.4776, 0.2186], ["Ca", 0.6642, 0.397, 0.832], ["Ti", 0.1884, 0.1052, 0.4913], ["Ti", 0.7414, 0.6962, 0.5518], ["Ti", 0.6854, 0.7246, 0.8285], ["O", 0.8733, 0.7558, 0.8349], ["Ti", 0.9813, 0.2989, 0.3485], ["O", 0.7047, 0.6313, 0.9935], ["O", 0.6223, 0.9244, 0.1466], ["Ti", 0.1879, 0.6992, 0.6523], ["Ti", 0.3214, 0.6856, 0.0582], ["Ti", 0.6628, 0.2026, 0.471], ["O", 0.8922, 0.6863, 0.6155], ["Ti", 0.1209, 0.0542, 0.0092], ["O", 0.0617, 0.0882, 0.6011], ["O", 0.3633, 0.8345, 0.9924], ["O", 0.9161, 0.8136, 0.0729], ["O", 0.9242, 0.5422, 0.9225], ["O", 0.1259, 0.3731, 0.3044], ["O", 0.4254, 0.7697, 0.3762], ["O", 0.1302, 0.6031, 0.5313], ["O", 0.2052, 0.0076, 0.3738], ["O", 0.6871, 0.3303, 0.573], ["O", 0.9692, 0.4401, 0.4382], ["O", 0.5173, 0.7294, 0.821], ["O", 0.9355, 0.9536, 0.4302], ["O", 0.8375, 0.0279, 0.6565], ["O", 0.2763, 0.3015, 0.1519], ["O", 0.5573, 0.5812, 0.3342], ["Ti", 0.6755, 0.9455, 0.5905], ["O", 0.5146, 0.3453, 0.145], ["O", 0.2856, 0.7292, 0.204], ["Ti", 0.7148, 0.6003, 0.3124], ["Ti", 0.1366, 0.5223, 0.3947], ["O", 0.0833, 0.6284, 0.3011], ["O", 0.3528, 0.694, 0.6078], ["O", 0.2758, 0.242, 0.4865], ["O", 0.6437, 0.2783, 0.3356], ["O", 0.2591, 0.7941, 0.7828], ["O", 0.4083, 0.2035, 0.7193], ["O", 0.2769, 0.583, 0.9231], ["O", 0.0683, 0.1975, 0.0385], ["O", 0.0412, 0.1506, 0.3828], ["O", 0.6215, 0.0588, 0.6987], ["O", 0.6587, 0.8272, 0.4757], ["Ti", 0.4048, 0.4103, 0.0391], ["Ti", 0.4009, 0.6262, 0.2809], ["O", 0.7416, 0.5239, 0.4848], ["O", 0.75, 0.3786, 0.0273], ["O", 0.9222, 0.0381, 0.1916], ["O", 0.2895, 0.0289, 0.5982], ["Ti", 0.8147, 0.5335, 0.0467], ["O", 0.2399, 0.0742, 0.9043], ["Ti", 0.6334, 0.772, 0.0842], ["Ti", 0.5646, 0.0702, 0.1186], ["Ti", 0.1128, 0.5719, 0.9351], ["Ca", 0.7719, 0.9019, 0.305], ["O", 0.4613, 0.3907, 0.4685], ["O", 0.2832, 0.4234, 0.6649], ["O", 0.7179, 0.7275, 0.2108], ["O", 0.7303, 0.585, 0.7627], ["Ca", 0.1496, 0.9607, 0.7413], ["O", 0.4529, 0.0832, 0.2237], ["O", 0.9171, 0.5994, 0.1556], ["Ti", 0.3713, 0.3279, 0.6059], ["Ti", 0.5809, 0.4639, 0.5412], ["O", 0.0804, 0.618, 0.7732]]}, "run_times": ["r²SCAN and HSE06 on the channel's crystal in our DFT code (8 atoms): 26 s on 16 vCPUs (Intel Xeon).", "melt and quench of the insulator on the channel with PET-MAD, 10 runs (216 atoms): 428 to 1,258 s each on 16 vCPUs (AMD EPYC, Intel Xeon).", "r²SCAN relaxation of the stack in our DFT code, 10 runs (216 atoms): 122 to 504 s each on 16 vCPUs (AMD EPYC, Intel Xeon).", "melt, quench and vibrations of the glass with PET-MAD, on its energy's gradient, 6 runs (112 atoms): 3,859 to 4,606 s each on 4 vCPUs (AMD EPYC).", "r²SCAN relaxation of the glass in our DFT code, 6 runs (112 atoms): 233 to 570 s each on 16 vCPUs (AMD EPYC, Intel Xeon).", "levels of the glass in our DFT code, once with HSE06 and twice with dielectric-dependent PBE0, 6 runs (112 atoms): 355 to 627 s each on 16 vCPUs (AMD EPYC, Intel Xeon)."]}